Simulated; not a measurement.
{"formula": "ScZrPSe", "space_group": "R3m", "property": "optical response and colour of a metal", "method": {"name": "r²SCAN", "program": "dft", "known_error": "In our tests on 21 metals, its reflectance near 633 nm missed the measured one by 4 percentage points in the median, but by 19 to 28 in copper, TiN and AuAl₂, and in an earlier test by 38 in VN."}, "notes": ["The spectrum is that of independent particles, without local fields or spin–orbit coupling. The free electrons' damping isn't calculated, but taken as 0.1 eV. The transitions between bands are smeared by 0.1 eV, and their lifetimes, which would smooth peaks and dips, are left out.", "A reflectance is a flat surface's at normal incidence, and the colour is that of its mirror reflection in daylight. They and ε are means over polarisations. The film is free-standing and has that mean ε, and the sunlight is AM1.5G. The sphere is far smaller than the wavelength, and a value for a range is a mean over photon energy. The dip is the lowest clear local minimum from 390 to 750 nm, and its place is only rough.", "The lowest plasmon is taken as the first energy at which ε₁ rises through zero with an ε₂ under 2, or under 5 if that zero is sharp. The strongest peak of energy loss can lie far higher. Over 8 eV ε₁ often grazes zero, so the plasmon can be many eV wide, and another zero could have counted. Its energy hasn't been tested against measurement."], "structure": {"cell": {"a": 3.722, "c": 19.711}, "sites": [["Sc", "3a", 0, 0, 0], ["Zr", "3a", 0, 0, 0.1893], ["P", "3a", 0, 0, 0.5943], ["Se", "3a", 0, 0, 0.763]], "relaxed_in": "r²SCAN", "starting_structure": "a calculated one from the Alexandria database"}, "values": {"unscreened_plasma_energy_of_free_electrons_eV": 2.18, "least_unscreened_plasma_energy_over_polarisations_eV": 1.45, "polarisation_of_plasmon_and_onset": "across c", "lowest_plasmon_eV": 18.71, "interband_onset_eV": null, "reflectance_percent": {"450 nm": 33, "550 nm": 33, "633 nm": 41, "650 nm": 44}, "permittivity_at_633_nm": {"ε1": 1.5, "ε2": 9.0}, "dip_in_reflectance": {"wavelength_nm": 520, "reflectance_percent": 32}, "interband_ε2": {"0.5 eV": 74, "0.75 eV": 43, "1 eV": 29, "1.25 eV": 21, "1.5 eV": 16, "2 eV": 9.0, "3 eV": 8.8, "5 eV": 9.1}, "colour_CIELAB": {"L*": 65, "a*": 7, "b*": 1, "C*": 7}, "sunlight_absorbed_by_an_opaque_piece_percent": 51, "daylight_through_a_10_nm_film_percent": 45, "width_of_hyperbolic_range_eV": 0.0, "absorption_of_a_small_sphere_in_water_um2_per_um3": {"400 to 700 nm": 18, "700 to 1350 nm": 7.7}, "mean_interband_ε2_from_800_to_2500_nm": 33}, "ground_state": {"method": "r²SCAN", "program": "dft", "energy_above_hull_meV_per_atom": 74, "magnetic_order": "none"}, "notes_on_the_results": {"notes": ["The free electrons' plasma energy is 2.18 eV (2.5 across c and 1.4 along c). The plasmon is given for light polarised across c, where the crystal conducts best. That polarisation's ε₁ first rises through zero at 0.24 eV, but with an ε₂ of 88 that is too damped to count as a plasmon. The lowest zero that is sharp, or has little loss, is the plasmon at 18.71 eV.", "Up to 8 eV, the mean ε₂ of the transitions between bands has local peaks of 81 at 0.4 eV and 10 at 3.9 eV. For light polarised across c, the ε₂ of the transitions between bands is already over 1 at 0.3 eV, the lowest energy that is looked at, so no onset is given. A clear window, in which it stays under 1 just above the plasmon, is looked for only where the plasmon lies under 5 eV.", "At 633 nm, by axis, ε is −1.4 + 6.7i across c and 7.3 + 14i along c.", "Between 0.5 and 5 eV, a small sphere of it in water absorbs with its most prominent peak at 1.94 eV, where its cross-section for each volume is 22 μm² per μm³ and ε is −1.7 + 6.8i for the polarisation that absorbs most. By 5 eV that cross-section has risen further, to 48. The sphere's plasmon needs ε₁ near −3.5 and a small ε₂.", "From 0.50 eV to 2.04 eV, ε₁ is negative for one polarisation and positive for another, and that is the widest of several such stretches. But to count as hyperbolic it has to be larger in size than ε₂ in both, and no such range is 0.05 eV wide. Within that stretch it comes nearest at 1.83 eV, where ε is −3.8 + 8.0i across c and 6.1 + 13i along c."]}, "run_times": {"this_property": ["r²SCAN single point with independent-particle optics (4 atoms, 864 k-points, 57 bands, k·p interpolation between the k-points): 30 s on 4 vCPUs (AMD EPYC)."]}}